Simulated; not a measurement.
{"formula": "EuAsO2Br", "space_group": "P2_1/m", "property": "effective masses", "method": {"name": "r²SCAN without spin–orbit coupling or phonons, as the bare bands' conductivity masses, averaged over each edge's carriers at 300 K", "program": "The DFT code and BoltzTraP2 26.3.1", "known_error": "We have no test on magnets or on bands as narrow as its holes', whose masses depend strongly on the functional, and whose real carriers often hop as small polarons."}, "notes": ["A carrier's mass is the harmonic mean over directions.", "The distance to the next band is the least at one k-point, among the states within 0.1 eV of the edge.", "A density-of-states mass is that of one band with both spins which would hold as many carriers.", "Spin–orbit coupling on its heavy atoms can change the masses markedly.", "The moments are held in their order, which a real crystal may have lost at 300 K. Another order, even of nearly the same energy, can halve or double a heavy mass.", "Values are capped at 50 mₑ. A heavier mass is only rough, and the interpolation's noise can make it far too light.", "r²SCAN puts europium's filled 4f states too high, so the holes here may be theirs where a real crystal's aren't.", "Coordinates of k are in the reciprocal axes of the conventional cell.", "The remaining notes are on the crystal's structure and ground state.", "r²SCAN can make the volume of a compound of divalent Eu 5% too small.", "r²SCAN puts europium's filled 4f states too high, so the real gap may be much wider than r²SCAN's.", "r²SCAN can choose the wrong magnetic order, or give one to a crystal that really has none."], "caution": "Some of these results are doubtful; see the notes after them.", "values": {"electron_mass_mₑ": 0.94, "electron_masses_by_direction_mₑ": {"along b": 0.4, "at 3° from [10−1]": 1.6, "at 4° from [101]": 14}, "electron_density_of_states_mass_mₑ": 2.9, "effective_density_of_conduction_states_at_300_K_per_cm3": 1.2e+20, "conduction_bottom_at": "near k = (0.39, 0.36, −0.59)", "distance_to_the_next_conduction_band_of_its_spin_eV": 0.36, "distance_to_the_conduction_bottom_of_the_other_spin_eV": 0.05, "hole_mass_mₑ": "over 50", "hole_masses_by_direction_mₑ": {"along b": 29, "at 4° from a": "over 50", "at 4° from the normal to the ab plane": "over 50"}, "hole_density_of_states_mass_mₑ": 29, "effective_density_of_valence_states_at_300_K_per_cm3": 3.9e+21, "valence_top_at": "near k = (0, 0.24, 0.5)", "distance_to_the_next_valence_band_of_its_spin_eV": 0.0, "distance_to_the_valence_top_of_the_other_spin_eV": "over 3"}, "structure": {"cell": {"a": 7.112, "b": 4.164, "c": 7.175, "beta": 103.66}, "sites": [["Eu", "2e", 0.1945, 0.25, 0.4242], ["As", "2e", 0.1254, 0.25, 0.9141], ["O", "2e", 0.9511, 0.25, 0.0668], ["O", "2e", 0.9873, 0.25, 0.6755], ["Br", "2e", 0.5727, 0.25, 0.2934]], "relaxed_in": "r²SCAN", "starting_structure": "a calculated one from the Open Quantum Materials Database"}, "ground_state": {"method": "r²SCAN", "program": "dft", "energy_above_hull_meV_per_atom": 78, "magnetic_order": "ferromagnetic", "kind_of_order_is_decided_in_this_method": false}, "notes_on_the_results": {"notes": ["Holes, whose edge lies at a point near k = (0, 0.24, 0.5): 28.6 mₑ along b, 130 at 4° from a and 350 at 4° from the normal to the ab plane, with a harmonic mean of 66. Their density-of-states mass, that of one band with both spins which would hold as many carriers as all their valleys do, is 28.7 mₑ. At the edge's own wavevector, the next band of its spin lies 0.03 eV lower. Among the states within 0.1 eV of the edge, that vertical distance falls to zero. The other spin's edge lies about 3.14 eV lower.", "The gap of these bands, 0.55 eV, is well under HSE06's, 2.42, so their edges may be other states than the real ones, or have other shapes.", "A check of the slopes at some points suggests that the interpolation makes the holes about 9% too heavy.", "The remaining notes are on the crystal's structure and ground state.", "The magnetic order is undecided, since the lowest states are too close to rank with confidence."]}, "run_times": {"this_property": ["r²SCAN single point with band energies, 6 runs (10 atoms, 224 k-points, spin-polarised): from 15 s (bands at 77 k-points) to 48 s (bands at 320 k-points) on 16 vCPUs, summing to 3.1 min.", "BoltzTraP2, band interpolation and Boltzmann transport (10 atoms, 18 bands, 579 irreducible k-points): 16 s on 4 vCPUs (AMD EPYC).", "Together these used 50 vCPU-minutes."]}}